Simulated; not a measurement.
{"step": "CH3C(C)CH3* → CH3C(C)CH2* + H*", "face": "Mo₅Si₃(110)", "about": "Part of a network of reactions for the thermal atomic layer deposition of Mo5Si3 on itself. The slab was cut from the crystal at rev-vdW-DF2's lattice (a = 9.661, c = 4.905 Å), and is 6.8 Å thick, with its lowest 39% of atoms held and Si outermost. In rev-vdW-DF2 it had the lowest surface energy of 18 endings of 3 low-index faces that aren't polar, each in its smallest cell, at chemical potentials midway between those of the film's equilibria with its two neighbouring solids. In rev-vdW-DF2's tests of this slab with Cl, CO and an adatom, a finer k-mesh than the energies' moved an energy of adsorption by up to 0.01 eV (0.7%), a wider cell (where the site was the same) by 0.010 eV (0.5%), and more held layers by 0.11 eV (5.8%), where the percentages are of those energies' mean size.", "method": "Plane-wave PAW DFT in our DFT code. rev-vdW-DF2 made the structures and vibrations, from starts that learned potentials proposed, and r²SCAN+rVV10, optB88-vdW and RPBE are single points on those structures. optB88-vdW is close kin to rev-vdW-DF2, so their agreement shows little, and RPBE has no dispersion, so it binds large fragments too weakly. A star marks what is adsorbed. Each fragment is alone in its cell on a clean face, where a film that grows is crowded and rough. Energies are electronic, with no zero-point energy unless they say so. The slab is Mo30Si24, with its lowest 21 atoms held, in a cell of 1.01 nm² by 25 Å, with a dipole correction. Its k-mesh is 2×2 shifted for structures and 3×3 for energies, which are extrapolated from a Gaussian smearing of 0.2 eV. Each energy had a search for lower electronic states. rev-vdW-DF2's also tested for a magnet, and the other methods have spin only where it found one. Wavenumbers are with the slab held still, so by the reduced mass the stretch of a bond to one of its atoms is too low, by up to about half where that atom is much the lighter. Reactants and products are each at their lowest found, and apart, from runs that aren't among those timed here. Atoms count as bonded within 1.22 times the sum of their covalent radii plus 0.1 Å, and hollows of different stacking aren't told apart.", "search": "The learned potential PET-MAD began 18 scans and 40 guesses with the bonds half made, and refined the lowest, which it also tried at 24 other places. Another learned potential climbed from 32 copies of the lowest tops. DFT tried 4 of the lowest paths, and a lower one may exist. Moves between sites and conformers are taken to be faster than the step. One calculator jumped between all these structures, which is the likely cause of any warning on its trajectory's energy.", "known_errors": ["Against 15 barriers of small molecules on Ru, Rh, Ir and NiAl, derived from measurements (three are those of functionals that match molecular beams, one of them RPBE), the mean absolute error was 0.41 eV (46% of the mean size) in rev-vdW-DF2, 0.50 (55%) in r²SCAN+rVV10, 0.35 (39%) in optB88-vdW and 0.16 (18%) in RPBE. On average rev-vdW-DF2 put the 7 from the gas 0.56 eV (77%) too low, the 5 splittings on the surface 0.29 eV (31%) too low and the 3 recombinations 0.28 eV (22%) too high. In rev-vdW-DF2, 29 differences between them of over 0.2 eV (0.87 on average) were 58% off, and 86% had the right sign. So rev-vdW-DF2 missed our pass mark (0.2 eV and 25%, with differences under 50% off and 85% right in sign). RPBE met it. Trends between faces are barely tested. No measured case had a halogen, a precursor or a large ligand, or was on Mo or a silicide.", "A random 162 steps were searched again on PET-MAD alone, about three times as hard and from another seed. In rev-vdW-DF2 its top was over 0.1 eV lower (about 14% of a typical barrier) in 24, and that much higher in 11. Only 10 of the lower ones were converged saddles that lead to the products, and those were at most 0.5 eV lower.", "As a test of the program alone, VASP made r²SCAN+rVV10 single points on the same structures for 1099 steps of smaller fragments without spin. Its barriers differed from our DFT code's by a mean 0.004 eV (0.6% of their mean size), and by at most 0.03."], "outcome": "The top is a saddle that was converged on DFT's forces, with a negative curvature along its mode. DFT relaxations from its two sides gave the structures before and after it. Those could stop at 0.05 eV/Å, so either may be a shelf and no true minimum.", "top_above_the_reactants_eV": {"rev-vdW-DF2": 1.03, "r²SCAN+rVV10": 1.18, "optB88-vdW": 1.05, "RPBE": 1.1, "range": "0.15 eV, 14% of their mean size (0.15 eV without RPBE)"}, "reaction_energy_eV": {"rev-vdW-DF2": -0.08, "r²SCAN+rVV10": -0.02, "optB88-vdW": -0.01, "RPBE": 0.14, "range": "0.22 eV, of values near zero (0.07 eV without RPBE)", "signs": "differ, but only by RPBE's"}, "rates": {"about": "By transition-state theory, at kT/h over the highest in free energy of the top and the two sides, with no tunnelling, diffusion or count of equivalent paths. Where two fragments meet, a constant is per site, and is to be multiplied by both coverages. The adsorbate's atoms vibrate harmonically on a rigid slab, with imaginary modes and those under 50 cm⁻¹ raised to that, which understates the entropy of what is loosely bound.", "°C": [200, 300, 400], "forward": {"rev-vdW-DF2_zero_point_change_to_the_top_eV": -0.19, "rev-vdW-DF2_prefactor_over_the_top_at_300_°C_per_s": "9.3e+12", "log10_rate_constant_per_s": {"rev-vdW-DF2": [3.9, 5.5, 6.7], "r²SCAN+rVV10": [2.3, 4.3, 5.6], "optB88-vdW": [3.7, 5.4, 6.6], "RPBE": [3.2, 5.0, 6.2], "range": [1.6, 1.2, 1.1], "range_without_RPBE": [1.6, 1.2, 1.1]}}, "backward": {"rev-vdW-DF2_zero_point_change_to_the_top_eV": -0.06, "rev-vdW-DF2_prefactor_over_the_top_at_300_°C_per_s": "4.5e+13", "log10_rate_constant_per_s": {"rev-vdW-DF2": [2.4, 4.4, 5.9], "r²SCAN+rVV10": [1.4, 3.6, 5.2], "optB88-vdW": [2.9, 4.9, 6.3], "RPBE": [4.1, 5.8, 7.1], "range": [2.7, 2.2, 1.9], "range_without_RPBE": [1.5, 1.3, 1.1]}}}, "in_rev-vdW-DF2": {"apart": {"CH3C(C)CH3*": "C to 1 Mo and 2 Si; C to 1 Mo", "CH3C(C)CH2*": "C to 2 Mo and 1 Si; C to 1 Mo; C to 1 Si", "H*": "H to 2 Mo"}, "along_the_path": {"before": {"eV_against_the_top_on_the_structures_mesh": -1.01, "parting_C3–H5_Å": 1.1, "bonded": "C to 2 Mo and 1 Si"}, "top": {"eV_against_the_top_on_the_structures_mesh": 0.0, "parting_C3–H5_Å": 1.68, "bonded": "C to 2 Mo and 1 Si; H to 1 Si"}, "after": {"eV_against_the_top_on_the_structures_mesh": -0.36, "parting_C3–H5_Å": 3.56, "bonded": "C to 2 Mo and 1 Si; H to 1 Si"}}, "at_the_top": {"bonds_to_the_slab_Å": {"C1–Si(s)": [1.94], "C1–Mo(s)": [2.1, 2.22], "H5–Si(s)": [1.64]}, "own_bonds_Å": {"C1–C2": 1.43, "C2–C3": 1.39, "C2–C7": 1.51}, "bader_charge_e": -1.44, "bader_charges_e": {"C1": -1.15, "C2": 0.03, "C3": -0.08, "C7": 0.02}, "work_function_eV": {"clean": 4.92, "with_it": 4.55}, "d_band_centre_of_the_bonded_atoms_when_clean_eV": -0.32, "largest_move_of_a_slab_atom_Å": 0.13, "wavenumbers_cm-1": "828i 92 116 120 208 246 292 355 476 510 535 688 811 877 959 979 1008 1035 1186 1272 1344 1370 1414 1426 1493 2921 2967 3016 3019 3109", "structure_Å": "C1 0.00 0.00 0.39; C2 -0.22 -0.37 1.75; C3 -1.49 -0.34 2.33; H4 -1.61 -0.64 3.37; H5 -2.18 -1.67 1.58; H6 -2.27 0.30 1.91; C7 0.94 -0.93 2.53; H8 1.49 -1.68 1.94; H9 1.66 -0.13 2.76; H10 0.62 -1.39 3.47; Si(s) -1.13 1.04 -0.79; Mo(s) 1.62 0.37 -0.91; Mo(s) -0.19 -1.69 -1.04; Si(s) -2.53 -2.31 0.11"}}, "run_times": ["a search for a fragment's poses with the learned potential PET-MAD (64 atoms): 519 s on 16 vCPUs (AMD EPYC).", "a search for a step's saddles with the learned potential PET-MAD (64 atoms): 882 s on 16 vCPUs (AMD EPYC).", "rev-vdW-DF2 search for a saddle and its ends in our DFT code, with the learned potential PET-MAD choosing the steps, 2 runs (64 atoms): 311 to 785 s each on 16 vCPUs (AMD EPYC, Intel Xeon).", "rev-vdW-DF2 relaxation of a slab in our DFT code (54 atoms): 20 s on 16 vCPUs (AMD EPYC).", "rev-vdW-DF2 single point on a slab in our DFT code, with a search for lower electronic states, 3 runs (54 to 64 atoms): 17 to 710 s each on 16 vCPUs (AMD EPYC, Intel Xeon).", "r²SCAN+rVV10 single point on a slab in our DFT code, with a search for lower electronic states, 2 runs (54 to 64 atoms): 51 to 77 s each on 16 vCPUs (AMD EPYC).", "optB88-vdW single point on a slab in our DFT code, with a search for lower electronic states, 2 runs (54 to 64 atoms): 41 to 52 s each on 16 vCPUs (AMD EPYC, Intel Xeon).", "RPBE single point on a slab in our DFT code, with a search for lower electronic states, 2 runs (54 to 64 atoms): 41 to 57 s each on 16 vCPUs (Intel Xeon).", "searches for saddles and their ends with a learned potential, and not DFT (64 atoms): 21 s on one shared H100.", "rev-vdW-DF2 force constants of an adsorbate by finite differences in our DFT code, 2 runs (64 atoms): 227 to 403 s each on 16 vCPUs (AMD EPYC)."]}